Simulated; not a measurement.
{"formula": "Hg3GeSe2F6", "space_group": "P-3m1", "property": "refractive index and optical absorption", "method": {"name": "r²SCAN+rVV10 by independent particles, moved to HSE06's gap, without excitons, local fields, phonons or spin–orbit coupling", "program": "dft", "known_error": "In our tests on 54 crystals with direct gaps over 1.2 eV, it missed the refractive index measured below the gap by 3% on average, while Abbe numbers were about a quarter too high, and absorption near the edge was often only half the measured."}, "notes": ["Local fields would lower the index and the absorption most for light polarised perpendicular to its layers. In our tests on four layered semiconductors, that index less the one within the layers was 0.2 to 0.6 too high, so a large birefringence may be half the real one, and a small one many times too small or of the wrong sign.", "The onsets share the error of HSE06's gap. In our tests on 150 semiconductors to which it gave 1 to 4 eV, HSE06 missed the measured gap by 0.3 eV on average, and was up to about 1 eV too narrow in ionic ones.", "The remaining notes are on the crystal's structure and ground state.", "The gap of a halide in r²SCAN+rVV10 is typically 25 to 35% too narrow, by our tests."], "caution": "The crystal's structure or ground state is in some doubt; see the notes after the results.", "values": {"refractive_index_at_long_wavelengths": 2.11, "electronic_permittivity": 4.43, "refractive_index_at_589_nm": 2.2, "refractive_index_at_589_nm_by_polarisation": {"across c": 2.26, "along c": 2.08}, "birefringence_at_long_wavelengths": 0.153, "birefringence_at_589_nm": 0.177, "abbe_number": 16, "onset_of_direct_absorption_at_1_per_μm_eV": 4.13, "onset_above_band_gap_eV": 0.38, "onset_of_direct_absorption_at_10_per_μm_eV": 4.2, "direct_absorption_at_589_nm_per_μm": 0, "efficiency_of_an_ideal_solar_cell_0.5_μm_thick_by_direct_absorption_percent": 0.0}, "structure": {"cell": {"a": 7.517, "c": 4.511}, "sites": [["Hg", "3e", 0.5, 0, 0], ["Ge", "1b", 0, 0, 0.5], ["Se", "2d", "1/3", "2/3", 0.2661], ["F", "6i", 0.1143, 0.8857, 0.2744]], "relaxed_in": "r²SCAN+rVV10", "starting_structure": "a calculated one, made by putting other elements into a structure from the Materials Project or the Crystallography Open Database and relaxing it with the learned potential PET-OMat"}, "ground_state": {"method": "r²SCAN+rVV10", "program": "dft", "energy_above_hull_meV_per_atom": 59, "magnetic_order": "none"}, "notes_on_the_results": {"notes": ["Every transition is moved up by 0.72 eV, which makes the least direct gap 4.13 eV, as in HSE06. The band gap in HSE06 is 3.75 eV, and without phonons nothing is absorbed between the two.", "The transition across r²SCAN+rVV10's least direct gap, at Γ, is allowed: its Kane energy 2|p|²/m is 1.41 eV, as a mean over polarisations (0.00 across c and 4.2 along c). Another strong transition lies only 0.09 eV higher, and isn't counted.", "Up to 11 eV, the mean ε₂, smoothed by 0.1 eV, has peaks of 8.8 at 5.4 eV, 3.8 at 7.8 eV and 2.2 at 9.9 eV.", "The remaining notes are on the crystal's structure and ground state.", "The crystal lies 59 meV per atom above another structure of this formula, one from Alexandria in space group C2/m."]}, "run_times": {"this_property": ["HSE06 single point with band energies (12 atoms, 36 k-points, bands at 5 k-points): 15 s on 16 vCPUs (AMD EPYC).", "r²SCAN+rVV10 single point with independent-particle optics (12 atoms, 72 k-points, 118 bands, k·p interpolation between the k-points): 52 s on 4 vCPUs (Intel Xeon).", "r²SCAN+rVV10 single point with independent-particle optics (12 atoms, 72 k-points, 1 k-point for the optics, 22 empty bands): 30 s on 4 vCPUs (Intel Xeon).", "Together these used 9.5 vCPU-minutes."]}}